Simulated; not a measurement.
{"formula": "KBiZn4O7", "space_group": "P6_3mc", "property": "relaxed structure and formation energy", "method": {"name": "r²SCAN", "program": "dft", "known_error": "On oxides and halides in our tests, it missed measured formation enthalpies by 0.07 eV per atom and volumes by 1% on average. Its competing phases and elements may have used any of our builds. Put on one zero, their energies agreed within 0.13 meV per atom in nine of ten, but about one magnetic run in fifty ended in another state."}, "notes": ["A learned potential took the relaxation's first steps, and DFT finished it. No distortion of lower symmetry was looked for, except any that an order of spins or orbitals brings, so the crystal may be unstable against one.", "The values with spin–orbit coupling rest on a further run, with no atom moved. All the others leave it out. In our tests on four compounds of Pb, formation energies lay 0.12 eV per atom below measured enthalpies on average without the coupling, and 0.03 below with it.", "The hull is built from a list of measured and predicted phases of these elements, in the same method. Most of those were relaxed by a learned potential and then loosely by DFT, which in a few left the potential's cell as it was.", "Without spin–orbit coupling, which lowers free atoms of Tl, Pb, Bi and Po, the cohesive energy is too high.", "A label such as Zn1 counts that element's sites, in the structure's order.", "The formation energy is relative to bcc K, rhombohedral Bi, hcp Zn and O₂ molecules.", "Our list of phases has no other structure of this formula, so none was compared.", "The gap of an oxide of Zn, Cd, In or tetravalent Sn in r²SCAN is often half the real one."], "caution": "Some of these results are doubtful; see the notes after them.", "values": {"formation_energy_eV_per_atom": -1.525, "energy_above_hull_meV_per_atom": 0, "cohesive_energy_eV_per_atom": 3.75, "band_gap_eV": 0.45, "gap_is_direct": true, "least_direct_gap_eV": 0.45, "density_g_per_cm3": 6.02, "volume_Å3_per_atom": 13.2, "magnetic_order": "none", "formation_energy_with_spin_orbit_eV_per_atom": -1.488, "band_gap_with_spin_orbit_eV": 0.47, "least_direct_gap_with_spin_orbit_eV": 0.47, "dimensions_of_bonding": 3, "is_polar": true, "nearest_neighbours_Å": {"Zn–O": 1.93, "Bi–O": 2.13, "K–O": 3.11}, "neighbours": {"K": "12 O (3 at 3.11 and 9 at 3.12 Å) [KO₁₂ anticuboctahedron]", "Bi": "6 O at 2.13 Å [BiO₆ octahedron]", "Zn1 and Zn2": "4 O at 1.93 to 1.96 Å [ZnO₄ tetrahedron]", "O1": "4 Zn (3 at 1.93 and 1 at 1.94 Å)", "O2 and O3": "2 Zn at 1.94 to 1.96 Å, 1 Bi at 2.13 Å and 2 K at 3.11 to 3.12 Å"}, "shortest_distances_of_other_pairs_Å": {"Zn–Zn": 3.05, "Bi–Zn": 3.63, "K–Zn": 3.64, "K–Bi": 3.8}, "lowest_mixture_of_other_formulas": [{"formula": "ZnO", "space_group": "P6_3mc", "share_of_atoms": 0.615, "formation_energy_eV_per_atom": -1.636, "structure_is_from": "the Materials Project"}, {"formula": "KBiO3", "space_group": "R-3", "share_of_atoms": 0.385, "formation_energy_eV_per_atom": -1.29, "structure_is_by_analogy": true}], "energy_above_that_mixture_meV_per_atom": -22}, "structure": {"cell": {"a": 6.246, "c": 10.159}, "sites": [["K", "2b", "1/3", "2/3", 0], ["Bi", "2b", "1/3", "2/3", 0.3742], ["Zn", "2a", 0, 0, 0.4322], ["Zn", "6c", 0.1706, 0.8294, 0.6863], ["O", "2a", 0, 0, 0.241], ["O", "6c", 0.1719, 0.8281, 0.4947], ["O", "6c", 0.4946, 0.5054, 0.2546]], "relaxed_in": "r²SCAN", "before_relaxation": {"source": "a guess, made by putting other elements into another crystal's structure, and relaxing or resizing it with learned potentials", "space_group": "P6_3mc", "cell": {"a": 6.243, "c": 10.144}, "sites": [["K", "2b", "1/3", "2/3", 0], ["Bi", "2b", "1/3", "2/3", 0.3734], ["Zn", "2a", 0, 0, 0.4318], ["Zn", "6c", 0.1707, 0.8293, 0.6857], ["O", "2a", 0, 0, 0.2402], ["O", "6c", 0.172, 0.828, 0.4939], ["O", "6c", 0.4943, 0.5057, 0.2536]]}}, "notes_on_the_results": {"notes": ["With a gap as narrow as this crystal's, r²SCAN can put the wrong valley lowest, as it does in Ge.", "Through its 6 O, Bi shares corners with 12 Zn. Through its 4 O, each Zn shares corners with 3 Bi and 6 Zn (Zn–O–Zn 104 to 112°). That count leaves out K.", "The relaxed crystal is itself among the listed phases, one built by analogy with a form of KZn₄SbO₇.", "No moments survive from a start with parallel spins.", "The band gap is direct, at Γ.", "Spin–orbit coupling changes the gap by at most a third, and on average narrows the direct gaps by under a third of the least one, so the bands are taken not to be inverted by it."]}, "run_times": {"relaxation_and_ground_state": ["The learned potential PET-MAD, first guess at the structure, which DFT may not use (26 atoms): 12 s on 4 vCPUs (Intel Xeon).", "r²SCAN single point, 3 runs (26 atoms): from 25 s (48 k-points) to 60 s (144 k-points) on 4 vCPUs (Intel Xeon), summing to 2.0 min.", "r²SCAN relaxation (26 atoms, 75 k-points, 4 steps): 13 s on 16 vCPUs (Intel Xeon).", "r²SCAN single point with band energies (26 atoms, 75 k-points, bands at 60 k-points): 24 s on 16 vCPUs (Intel Xeon).", "r²SCAN single point with band energies (26 atoms, 75 k-points, bands at 13 k-points): 53 s on 4 vCPUs (Intel Xeon).", "r²SCAN+SOC single point with band energies, 2 runs (26 atoms, 48 k-points): 29 s (with a search for the band edges over many further k-points) and 36 s (bands at 9 k-points) on 16 vCPUs (Intel Xeon).", "Together these used 40 vCPU-minutes."]}}